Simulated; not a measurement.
{"series": "Core levels after a step on α-cristobalite SiO₂(101) with 4.9 single silanols per nm²: first SbL₃ binds at O–H and loses L as HL; and in this step Sb(SiMe₃)₃ binds to the grafted group, whose L leaves with one SiMe₃", "what_changes": "the ligand L", "about": "These values are gathered from the members' own records, and the series may have further members that aren't given here. A pair of members is compared in the methods that have both. The methods disagree on it if two put it in opposite orders, each by more than any stated margin, and it's otherwise too close to tell if one is within that margin. Signs are counted likewise. A percentage is null where the mean size is within the margin. Agreement between methods doesn't show that they're right.", "quantities": [{"quantity": "Sb 3d5/2 binding energy from the clean face's vacuum level, in eV", "methods_and_checks": ["Plane-wave PAW DFT in VASP 6.6.1, as the difference of total energies with and without a core hole, corrected on a surface for the hole's periodic images. Each functional takes the same structure, which r²SCAN+rVV10 in our DFT code relaxed, mostly from a learned potential's proposal. Each element's binding energies are tied to one measured line, so the functionals' agreement on their size shows little, and it's their changes between members that test them. The runs have a frozen core, and on our test molecules r²SCAN's 2p shifts of Al, Si, P and S were on average 6 to 7% larger than all-electron PySCF's, by up to 0.6 eV, and some metals' were off by as large a share or more. A small shift whose initial- and final-state parts nearly cancel can be off by a larger one. A member with unlike atoms of an element gives the sort that its note names. Unless the quantity names an element, that atom can be of another element from one member to the next, as the one that binds comes first. Outside metals each face has its own zero, its vacuum level, so a change of binding energy between faces includes that of their potentials, and spectra wouldn't show it as it stands. Members can differ in their site and coverage, and their own records have the known errors."], "members": [{"member": "Cl", "note": "3d5/2 of Sb in C6H18ClSb2Si2, bonded to Cl and Sb, and to O of the surface; its own record has a doubt; its sort is unchecked against measurements. Its energy was slow to settle, probably as electrons drifted into a level that the hole pulls down, so every functional's value may include some or all of that transfer.", "r²SCAN": 535.46, "HSE06": 535.56, "PBEsol": 535.43}, {"member": "OEt", "note": "3d5/2 of Sb in C8H23OSb2Si2, bonded to O and Sb, and to O of the surface; its own record has a doubt; its sort is unchecked against measurements. Its energy was slow to settle, probably as electrons drifted into a level that the hole pulls down, so every functional's value may include some or all of that transfer.", "HSE06": 535.56, "PBEsol": 535.43}]}, {"quantity": "Si 2p3/2 binding energy from the clean face's vacuum level, in eV", "methods_and_checks": ["Plane-wave PAW DFT in VASP 6.6.1, as the difference of total energies with and without a core hole, corrected on a surface for the hole's periodic images. Each functional takes the same structure, which r²SCAN+rVV10 in our DFT code relaxed, mostly from a learned potential's proposal. Each element's binding energies are tied to one measured line, so the functionals' agreement on their size shows little, and it's their changes between members that test them. The runs have a frozen core, and on our test molecules r²SCAN's 2p shifts of Al, Si, P and S were on average 6 to 7% larger than all-electron PySCF's, by up to 0.6 eV, and some metals' were off by as large a share or more. A small shift whose initial- and final-state parts nearly cancel can be off by a larger one. A member with unlike atoms of an element gives the sort that its note names. Unless the quantity names an element, that atom can be of another element from one member to the next, as the one that binds comes first. Outside metals each face has its own zero, its vacuum level, so a change of binding energy between faces includes that of their potentials, and spectra wouldn't show it as it stands. Members can differ in their site and coverage, and their own records have the known errors."], "members": [{"member": "Cl", "note": "2p3/2 of Si in C6H18ClSb2Si2, bonded to 3 C and Sb; its own record has a doubt; its sort is unchecked against measurements. Its energy was slow to settle, probably as electrons drifted into a level that the hole pulls down, so every functional's value may include some or all of that transfer.", "HSE06": 105.48, "PBEsol": 105.51}, {"member": "OEt", "note": "2p3/2 of Si in C8H23OSb2Si2, bonded to 3 C and Sb; its own record has a doubt; its sort is unchecked against measurements. Its energy was slow to settle, probably as electrons drifted into a level that the hole pulls down, so every functional's value may include some or all of that transfer.", "HSE06": 105.75, "PBEsol": 105.78}]}, {"quantity": "C 1s binding energy from the clean face's vacuum level, in eV", "methods_and_checks": ["Plane-wave PAW DFT in VASP 6.6.1, as the difference of total energies with and without a core hole, corrected on a surface for the hole's periodic images. Each functional takes the same structure, which r²SCAN+rVV10 in our DFT code relaxed, mostly from a learned potential's proposal. Each element's binding energies are tied to one measured line, so the functionals' agreement on their size shows little, and it's their changes between members that test them. The runs have a frozen core, and on our test molecules r²SCAN's 2p shifts of Al, Si, P and S were on average 6 to 7% larger than all-electron PySCF's, by up to 0.6 eV, and some metals' were off by as large a share or more. A small shift whose initial- and final-state parts nearly cancel can be off by a larger one. A member with unlike atoms of an element gives the sort that its note names. Unless the quantity names an element, that atom can be of another element from one member to the next, as the one that binds comes first. Outside metals each face has its own zero, its vacuum level, so a change of binding energy between faces includes that of their potentials, and spectra wouldn't show it as it stands. Members can differ in their site and coverage, and their own records have the known errors."], "members": [{"member": "Cl", "note": "1s of C in C6H18ClSb2Si2, bonded to 3 H and Si; its own record has a doubt; its sort is unchecked against measurements. Its energy was slow to settle, probably as electrons drifted into a level that the hole pulls down, so every functional's value may include some or all of that transfer.", "HSE06": 289.54, "PBEsol": 289.57}, {"member": "OEt", "note": "1s of C in C8H23OSb2Si2, bonded to 3 H and Si; its own record has a doubt; its sort is unchecked against measurements. Its energy was slow to settle, probably as electrons drifted into a level that the hole pulls down, so every functional's value may include some or all of that transfer.", "HSE06": 289.85, "PBEsol": 289.86}]}, {"quantity": "shift from the substrate's own line, of a surface atom that the species has changed, in eV", "methods_and_checks": ["Plane-wave PAW DFT in VASP 6.6.1, as the difference of total energies with and without a core hole, corrected on a surface for the hole's periodic images. Each functional takes the same structure, which r²SCAN+rVV10 in our DFT code relaxed, mostly from a learned potential's proposal. Each element's binding energies are tied to one measured line, so the functionals' agreement on their size shows little, and it's their changes between members that test them. The runs have a frozen core, and on our test molecules r²SCAN's 2p shifts of Al, Si, P and S were on average 6 to 7% larger than all-electron PySCF's, by up to 0.6 eV, and some metals' were off by as large a share or more. A small shift whose initial- and final-state parts nearly cancel can be off by a larger one. A member with unlike atoms of an element gives the sort that its note names. Unless the quantity names an element, that atom can be of another element from one member to the next, as the one that binds comes first. Outside metals each face has its own zero, its vacuum level, so a change of binding energy between faces includes that of their potentials, and spectra wouldn't show it as it stands. Members can differ in their site and coverage, and their own records have the known errors."], "members": [{"member": "Cl", "note": "1s of surface O bonded to Si, and to Sb of the species; its own record has a doubt; its sort is unchecked against measurements. Its energy was slow to settle, probably as electrons drifted into a level that the hole pulls down, so every functional's value may include some or all of that transfer.", "r²SCAN": -1.28, "HSE06": -1.3, "PBEsol": -1.21}, {"member": "OEt", "note": "1s of surface O bonded to Si, and to Sb of the species; its own record has a doubt; its sort is unchecked against measurements. Its energy was slow to settle, probably as electrons drifted into a level that the hole pulls down, so every functional's value may include some or all of that transfer.", "r²SCAN": -1.27, "HSE06": -1.3, "PBEsol": -1.19}], "agreement": {"margin": 0.1, "all methods": {"on_each_member's_sign": {"agree": 2, "disagree": 0}, "on_each_pair's_order": {"agree": 0, "disagree": 0, "too_close_to_tell": 1}}, "HSE06 against r²SCAN": {"on_each_member's_sign": {"agree": 2, "disagree": 0}, "on_each_pair's_order": {"agree": 0, "disagree": 0, "too_close_to_tell": 1}, "mean_difference": -0.025, "mean_absolute_difference_as_percent_of_the_mean_size": 2.0, "mean_absolute_difference_in_changes_between_members_as_percent_of_their_mean_size": null}, "PBEsol against r²SCAN": {"on_each_member's_sign": {"agree": 2, "disagree": 0}, "on_each_pair's_order": {"agree": 0, "disagree": 0, "too_close_to_tell": 1}, "mean_difference": 0.075, "mean_absolute_difference_as_percent_of_the_mean_size": 5.9, "mean_absolute_difference_in_changes_between_members_as_percent_of_their_mean_size": null}}}]}